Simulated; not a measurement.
{"formula": "Fe2VO3(PO4)", "space_group": "Cm", "property": "infrared spectrum", "method": {"name": "r²SCAN+U (U = 2.5 eV on Fe and 1 eV on V), from the harmonic vibrations at Γ and the Born charges, with those charges from Berry phases, and with the electronic permittivity in HSE06", "program": "dft", "known_error": "In our tests of r²SCAN on 200 measured infrared and Raman lines of 41 crystals, half of the frequencies were within 1.6% and nine in ten within 7%, soft ones worst, but no intensity was compared with a measurement; none of those tests was on a magnet."}, "notes": ["In our tests HSE06's electronic permittivity was 5% below the measured one in MnO, and 7 to 25% below PBEsol+U's in four oxides.", "By symmetry, the optical modes are 17A′ + 13A″, seen in both Raman and infrared spectra.", "Only a few kinds of bond are examined in naming a mode's motion, so it may also stretch others.", "The lines are at their harmonic, transverse frequencies, and a negative one is imaginary. Stability away from Γ wasn't calculated. Intensities are areas, averaged over directions and for a mole of the formula as it's written. A relative one has the largest as 100. Brackets give the direction of the field that is absorbed. Only the main shares of the kinetic energy are given.", "The remaining notes are on the crystal's structure and ground state.", "In our tests on oxides, the gap in r²SCAN with a U missed measured ones by 0.5 eV on average, and was about as often too wide as too narrow.", "r²SCAN+U can choose the wrong magnetic order, or give one to a crystal that really has none."], "caution": "Some of these results are doubtful; see the notes after them.", "structure": {"cell": {"a": 6.428, "b": 8.59, "c": 4.72, "beta": 101.43}, "sites": [["Fe", "4b", 0, 0.1916, 0], ["V", "2a", 0.2621, 0, 0.5944], ["P", "2a", 0.7341, 0, 0.4053], ["O", "2a", 0.1279, 0, 0.2471], ["O", "2a", 0.5303, 0, 0.533], ["O", "2a", 0.9165, 0, 0.6741], ["O", "4b", 0.2376, 0.3528, 0.2214], ["O", "4b", 0.2599, 0.1681, 0.7879]], "relaxed_in": "r²SCAN+U (U = 2.5 eV on Fe and 1 eV on V)", "starting_structure": "a calculated one from the Open Quantum Materials Database"}, "values": {"infrared_active_lines": 30, "strongest_line_cm-1": null, "as_calculated_for_the_unstable_structure": {"strongest_line_cm-1": 773, "its_intensity_km_per_mol": 2210, "total_intensity_km_per_mol": 12519, "highest_polar_longitudinal_frequency_cm-1": 1142, "lines": [{"frequency_cm-1": -100, "symmetry": "A″ (∥ b)", "relative_intensity": 5, "raman_active": true, "kinetic_energy": "Fe 80%, O 20%"}, {"frequency_cm-1": 125, "symmetry": "A″ (∥ b)", "relative_intensity": 8, "raman_active": true, "kinetic_energy": "O 59%, Fe 36%"}, {"frequency_cm-1": 130, "symmetry": "A′ (⊥ b)", "relative_intensity": 20, "raman_active": true, "kinetic_energy": "Fe 60%, O 28%"}, {"frequency_cm-1": 161, "symmetry": "A″ (∥ b)", "relative_intensity": 0, "raman_active": true, "kinetic_energy": "O 73%"}, {"frequency_cm-1": 176, "symmetry": "A′ (⊥ b)", "relative_intensity": 3, "raman_active": true, "kinetic_energy": "O 55%, Fe 33%"}, {"frequency_cm-1": 193, "symmetry": "A′ (⊥ b)", "relative_intensity": 28, "raman_active": true, "kinetic_energy": "O 56%, Fe 41%"}, {"frequency_cm-1": 197, "symmetry": "A″ (∥ b)", "relative_intensity": 0, "raman_active": true, "kinetic_energy": "O 86%"}, {"frequency_cm-1": 208, "symmetry": "A″ (∥ b)", "relative_intensity": 0, "raman_active": true, "kinetic_energy": "Fe 72%, O 27%"}, {"frequency_cm-1": 211, "symmetry": "A′ (⊥ b)", "relative_intensity": 3, "raman_active": true, "kinetic_energy": "Fe 60%, O 19%"}, {"frequency_cm-1": 264, "symmetry": "A″ (∥ b)", "relative_intensity": 14, "raman_active": true, "kinetic_energy": "O 65%, Fe 27%"}, {"frequency_cm-1": 265, "symmetry": "A′ (⊥ b)", "relative_intensity": 0, "raman_active": true, "kinetic_energy": "O 76%"}, {"frequency_cm-1": 307, "symmetry": "A′ (⊥ b)", "relative_intensity": 39, "raman_active": true, "kinetic_energy": "O 63%, V 35%"}, {"frequency_cm-1": 308, "symmetry": "A′ (⊥ b)", "relative_intensity": 2, "raman_active": true, "kinetic_energy": "O 56%, V 34%"}, {"frequency_cm-1": 333, "symmetry": "A″ (∥ b)", "relative_intensity": 2, "raman_active": true, "kinetic_energy": "O 90%"}, {"frequency_cm-1": 337, "symmetry": "A″ (∥ b)", "relative_intensity": 0, "raman_active": true, "kinetic_energy": "O 62%, V 21%, Fe 16%"}, {"frequency_cm-1": 373, "symmetry": "A′ (⊥ b)", "relative_intensity": 3, "raman_active": true, "kinetic_energy": "O 90%"}, {"frequency_cm-1": 390, "symmetry": "A″ (∥ b)", "relative_intensity": 0, "raman_active": true, "kinetic_energy": "O 90%"}, {"frequency_cm-1": 399, "symmetry": "A′ (⊥ b)", "relative_intensity": 9, "raman_active": true, "kinetic_energy": "O 85%"}, {"frequency_cm-1": 443, "symmetry": "A′ (⊥ b)", "relative_intensity": 13, "raman_active": true, "kinetic_energy": "O 90%"}, {"frequency_cm-1": 485, "symmetry": "A″ (∥ b)", "relative_intensity": 0, "raman_active": true, "kinetic_energy": "O 95%"}, {"frequency_cm-1": 529, "symmetry": "A′ (⊥ b)", "relative_intensity": 4, "raman_active": true, "kinetic_energy": "O 71%, P 28%"}, {"frequency_cm-1": 547, "symmetry": "A″ (∥ b)", "relative_intensity": 7, "raman_active": true, "kinetic_energy": "O 76%, P 23%"}, {"frequency_cm-1": 635, "symmetry": "A′ (⊥ b)", "relative_intensity": 4, "raman_active": true, "kinetic_energy": "O 50%, P 39%"}, {"frequency_cm-1": 773, "symmetry": "A″ (∥ b)", "relative_intensity": 100, "raman_active": true, "kinetic_energy": "O 63%, V 35%"}, {"frequency_cm-1": 777, "symmetry": "A′ (⊥ b)", "relative_intensity": 65, "raman_active": true, "kinetic_energy": "O 85%"}, {"frequency_cm-1": 820, "symmetry": "A′ (⊥ b)", "relative_intensity": 68, "raman_active": true, "kinetic_energy": "O 73%, V 26%"}, {"frequency_cm-1": 950, "symmetry": "A′ (⊥ b)", "relative_intensity": 38, "raman_active": true, "kinetic_energy": "O 73%, P 25%", "motion": "stretches P–O"}, {"frequency_cm-1": 1003, "symmetry": "A′ (⊥ b)", "relative_intensity": 38, "raman_active": true, "kinetic_energy": "O 70%, P 29%", "motion": "stretches P–O"}, {"frequency_cm-1": 1020, "symmetry": "A″ (∥ b)", "relative_intensity": 37, "raman_active": true, "kinetic_energy": "O 58%, P 42%", "motion": "stretches P–O"}, {"frequency_cm-1": 1037, "symmetry": "A′ (⊥ b)", "relative_intensity": 55, "raman_active": true, "kinetic_energy": "O 86%", "motion": "stretches P–O"}]}}, "ground_state": {"method": "r²SCAN+U", "program": "dft", "energy_above_hull_meV_per_atom": 20, "magnetic_order": "ferromagnetic", "kind_of_order_is_decided_in_this_method": false}, "notes_on_the_results": {"notes": ["No line or strength counts as a value, since the structure is unstable.", "The Born charges, as means over directions and each element's atoms, are 2.77 for Fe, 4.96 for V, 4.51 for P and −2.14 for O. A line's dipole needn't follow from the mean Born charges, since their principal values run from 2.33 to 3.36 for Fe and from −5.31 to −0.78 for O.", "An imaginary frequency means that in r²SCAN+U the crystal would distort along that vibration. Moving the atoms along the vibration at 100i cm⁻¹ would lower the space group to P1.", "The remaining notes are on the crystal's structure and ground state.", "The magnetic order is undecided, since the lowest states are too close to rank with confidence."]}, "run_times": {"this_property": ["r²SCAN+U finite-difference Γ-point phonons with their ground state (11 atoms, 200 k-points, spin-polarised): 16 min on 16 vCPUs (Intel Xeon).", "r²SCAN+U single point with Berry-phase polarisation, 39 runs (11 atoms, 392 k-points, spin-polarised): 17 s to 2.5 min each on 16 vCPUs, summing to 44 min.", "HSE06 single point (11 atoms, 75 k-points, spin-polarised): 5.3 min on 16 vCPUs (Intel Xeon).", "HSE06 DFPT permittivity and Born charges with their ground state (11 atoms, 75 k-points, further k-points of its own for the field's response, spin-polarised): 3.6 min on 32 vCPUs (Intel Xeon).", "Together these used 19 vCPU-hours."]}}